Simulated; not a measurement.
{"series": "Guests put into the same voids of amorphous Zr₄₁Si₁₁N₄₈, in which only the guest changes", "guest": "Ti", "host": "amorphous Zr₄₁Si₁₁N₄₈", "what": "One extra Ti atom, put in turn into each cell's roomiest void and the roomiest that lies 4.5 Å or more from that, and the lowest way that was found out of the place in which it comes to rest. That can be the site of a host atom, which it has pushed away. These are single hops, often uphill or with neighbours moving too, and not a path across the film.", "method": "Plane-wave PAW DFT in our DFT code, in neutral cells at the host's own lattice, with a Gaussian smearing of 0.1 eV and no vibrational terms. r²SCAN relaxed the atoms to about 0.025 eV/Å, and ran climbing-image elastic bands to 0.06, at the one k-point (¼, ¼, ¼) and without the program's default test that a top has only one unstable direction. Its energies are single points with a search for lower electronic states, on a shifted 2×2×2 mesh, with a smooth cutoff centred on 510 eV, and are extrapolated to no smearing. PBEsol and RPBE have the same structures, scaled to the host's volume in that functional, with no relaxation or search of their own, so a very low barrier can come out negative. They start from r²SCAN's state, or for a foreign guest from V to Ni afresh, with a moment on it.", "search": "The learned potential PET-MAD-S 1.6 let the guest fall, up to six times, to any lower state that it found within 2 Å or behind a barrier under 0.3 eV. It then pulled it in up to 16 directions until it rested in a well 2 Å or more away, and relaxed up to six of those paths. r²SCAN ran up to four of the lowest. From r²SCAN's start, another learned potential then made bands to up to 32 points around the guest, and r²SCAN ran up to three of the lowest. Where r²SCAN met a lower start, both searches proposed again from there, for up to six rounds in all. r²SCAN's lowest band from the last start that moves the guest 1.8 Å or more is given, with any that ends in a well preferred.", "definitions": "The solution energy is the cell's with the guest, less the host's and that of an atom of the guest's element. Where the host relaxed to a lower state once the guest was taken out, that state is the reference (host_settled_by_eV). The barrier is the path's top over its start, and the top over the element is the sum of those two. Any settling of the glass along the path counts in its top and end. Where the guest's resting place includes the chief moves of a still lower state, which the same cell reached once a guest was taken out in another run, that one is the reference (host_settled_in_another_run_by_eV). An element's reference is its crystal, relaxed in each functional: hexagonal close-packed Ti. A rate is (kT/h) exp(−barrier/kT), with that prefactor assumed, for a guest that is already at the start. It ignores the hop back, and so is no rate of diffusion. Neighbours lie within 0.45 Å of the sum of the two covalent radii. Charges and volumes are Bader's, and are null where the program warned of unstable basins at or beside the guest, and for Be, whose charges proved erratic. Moments are Hirshfeld's, and in a host that is otherwise no magnet a small one on the cell alone may be an artefact. atoms_near lists those within 3.6 Å of the guest, by their x, y and z from it in Å. band is at the one k-point, and gives each image's distance of the guest from its start in Å, and its energy in eV. Of the other bands, an unfinished one was usually stopped as too high, so its top is no saddle, and one to no well ends under 0.05 eV below its top. band's_warnings are the program's own codes. estimated_change_at_a_relaxed_volume_eV comes from the pressures and the bulk modulus, and isn't included in any value.", "lab_check": "This missed its check. It rests on three loose measurements of Cu's activation energy, with a mark of 25% on average. The last probably includes the energy of solution, and our mean top over the element is 58% under it. We found no value that we could use for amorphous Ta–N, Ta–Si–N, Ti–Si–N, W–N or a carbide. In 32 scored cases in metallic glasses the same barrier was on average 53% off, and too low in all. So these single hops' barriers and rates shouldn't be taken for those of long-range diffusion. No solution energy was checked.", "known_errors": "Sites differ, so in nitrides and carbides a case's mean solution energy has a standard error of about 0.24 eV (34% of its typical size), and its mean barrier one of 0.23 eV (18%). In other hosts those are 0.16 eV (26%) and 0.18 eV (16%). A missed path leaves a barrier too high, and a missed site leaves a solution energy too high and usually its barrier too low. A settling of the glass that no run exposed counts as binding, and leaves a solution energy too low. The later rounds of the search lowered the first round's top by over 0.1 eV in 161 of 791 voids. In 5% of hops the motion across the top is chiefly the host's, so the barrier of the guest's own step may differ. In 15 cases, a search twice as hard from another seed moved 90 solution energies by a mean of 0.24 eV (31% of their mean size): 22 down and 14 up by over 0.1 eV, and at worst by 2.0. It moved 88 barriers by a mean of 0.29 eV (22% of their mean size): 22 down and 24 up by over 0.1 eV, and at worst by 2.5. It moved those 15 cases' mean barriers by a mean of 0.16 eV (12% of their mean size). Going from the one k-point to the mesh moved 1309 barriers of voids and vacancies by a mean of 0.05 eV (5% of their mean size), and a 3×3×3 mesh then moved 16 voids' barriers by a mean of 0.02 eV (1% of their mean size). VASP's r²SCAN, on the same structures, differed from 23 barriers by a mean of 0.005 eV (0.5% of their mean size). The test of a top's order left 13 voids' barriers unchanged, 12 of them in metallic glasses. Three more, in trial cells of nitrides, gave no comparison, as the repeat found a lower start. No larger cell was tried.", "the_host": {"cells": "3 periodic cells with no surface, chosen from four or five for a low energy and no strong Bragg peak, though so small a cell can be partly ordered or demixed. Learned potentials quenched them from the melt (NEP89, under 1 GPa, at about 100 and 500 K/ps; PET-MAD-S 1.6 at about 200 K/ps), with springs to keep hot anions from pairing. The learned PET-MAD-S 1.6 annealed each briefly and kept whichever of 430 or more local disturbances, swaps of unlike atoms among them, lowered it, and r²SCAN relaxed it to about zero stress. Such a glass can still settle further, and a deposited film can be more porous, less pure or crystalline.", "atoms_in_a_cell": {"N": 54, "Si": 12, "Zr": 46}, "in_r²SCAN_without_spin": {"density_g_cm3": 5.44, "one_cell's_rough_bulk_modulus_GPa": 140, "states_at_the_Fermi_level_per_eV_and_atom": 0.15}}, "over_the_voids": {"solution_energy_eV": {"count": 6, "mean": {"PBEsol": -0.98}, "r²SCAN's_range": [0.55], "r²SCAN's_standard_error": 0.32, "methods'_agreement_beyond_0.05_eV": {"on_each_member's_sign": {"agree": 4, "disagree": 2}, "on_each_pair's_order": {"agree": 13, "disagree": 2}}}, "barrier_eV": {"count": 6, "mean": {"r²SCAN": 1.02, "PBEsol": 1.19, "RPBE": 1.03}, "r²SCAN's_standard_error": 0.11, "methods'_agreement_beyond_0.05_eV": {"on_each_member's_sign": {"agree": 6, "disagree": 0}, "on_each_pair's_order": {"agree": 10, "disagree": 2, "too_close_to_tell": 3}}}, "top_over_the_element_eV": {"count": 6, "mean": {"r²SCAN": 0.63, "PBEsol": 0.22, "RPBE": 0.69}, "r²SCAN's_standard_error": 0.38, "methods'_agreement_beyond_0.05_eV": {"on_each_member's_sign": {"agree": 4, "disagree": 2}, "on_each_pair's_order": {"agree": 13, "disagree": 0, "too_close_to_tell": 2}}}}, "voids": [{"cell": 1, "doubts": ["Some of these results are doubtful; see the notes after them."], "solution_energy_eV": {"r²SCAN": 0.55, "PBEsol": -0.12, "RPBE": 0.62}, "barrier_eV": {"r²SCAN": 1.0, "PBEsol": 1.18, "RPBE": 1.03}, "top_over_the_element_eV": {"r²SCAN": 1.55, "PBEsol": 1.06, "RPBE": 1.64}, "end_over_start_eV": {"r²SCAN": 0.86, "PBEsol": 1.15, "RPBE": 0.88}, "log10_of_the_hop's_rate_per_s": {"100 °C": {"r²SCAN": -0.6, "PBEsol": -3.1, "RPBE": -1.0, "spread": 2.5}, "400 °C": {"r²SCAN": 5.7, "PBEsol": 4.3, "RPBE": 5.5, "spread": 1.4}}, "in_r²SCAN": {"start's_distance_from_the_void_Å": 1.0, "at_the_start": {"neighbours": {"N": {"count": 5, "shortest_Å": 2.02, "mean_Å": 2.14}, "Zr": {"count": 8, "shortest_Å": 2.66, "mean_Å": 3.09}}, "charge_e": 1.56, "volume_Å³": 10.3, "moment_μB": 0.4, "cell's_moment_μB": 0.7, "moment's_size_in_each_method_μB": {"r²SCAN": 0.4, "PBEsol": 0.0, "RPBE": 0.0}}, "host_atoms_displaced_over_1_Å_at_the_start": {}, "rise_in_the_cell's_pressure_on_insertion_GPa": 0.29, "estimated_change_at_a_relaxed_volume_eV": {"solution_energy": 0.0, "barrier": 0.0}, "at_the_top": {"neighbours": {"N": {"count": 4, "shortest_Å": 2.09, "mean_Å": 2.3}, "Si": {"count": 1, "shortest_Å": 3.06, "mean_Å": 3.06}, "Zr": {"count": 7, "shortest_Å": 2.81, "mean_Å": 3.17}}, "charge_e": 1.33, "volume_Å³": 12.7, "moment_μB": 1.3, "cell's_moment_μB": 1.9, "moment's_size_in_each_method_μB": {"r²SCAN": 1.3, "PBEsol": 0.5, "RPBE": 0.8}, "atoms_near": "N -0.18 -1.72 1.18; N -2.10 0.59 0.01; N 2.39 0.07 -0.20; N 0.60 -1.96 -1.45; Zr -2.10 -0.82 1.68; Zr 1.89 -1.93 0.83; Zr -1.21 2.53 0.54; Zr 1.93 -0.46 -2.25; N 0.98 2.89 0.11; Si -0.43 1.04 2.85; Zr -0.90 -3.24 -0.38; N -1.38 2.71 -1.70; Zr -2.73 1.01 -2.03"}, "moving_most_across_the_top": "the guest", "at_the_end": {"neighbours": {"N": {"count": 4, "shortest_Å": 2.29, "mean_Å": 2.33}, "Si": {"count": 1, "shortest_Å": 2.68, "mean_Å": 2.68}, "Zr": {"count": 7, "shortest_Å": 2.67, "mean_Å": 3.18}}, "charge_e": 1.28, "volume_Å³": 12.8, "moment_μB": 0.8, "cell's_moment_μB": 0.9, "moment's_size_in_each_method_μB": {"r²SCAN": 0.8, "PBEsol": 0.4, "RPBE": 0.6}}, "jump_Å": 2.31, "neighbours_left_behind": 6, "other_atoms_that_moved_over_1_Å": [], "band": [[0.0, 0.0], [0.2, 0.1], [0.6, 0.45], [1.0, 0.74], [1.4, 0.92], [1.8], [2.3, 0.92]], "other_bands'_tops_eV": ["1.14", "1.17", "1.17", "1.24"], "moved_with_spin": false, "rise_in_the_cell's_pressure_from_start_to_top_GPa": -0.09}, "notes_on_the_results": {"doubts": ["The single points' electronic states put r²SCAN's barrier about 0.1 eV lower than those in which the atoms were moved."]}}, {"cell": 1, "barrier_eV": {"PBEsol": 1.22}, "end_over_start_eV": {"PBEsol": 1.06, "RPBE": 1.1}, "log10_of_the_hop's_rate_per_s": {"100 °C": {"r²SCAN": -6.0, "PBEsol": -3.6, "RPBE": -4.2, "spread": 2.4}, "400 °C": {"r²SCAN": 2.7, "PBEsol": 4.0, "RPBE": 3.7, "spread": 1.3}}, "host_settled_by_eV": {"r²SCAN": 0.07}, "in_r²SCAN": {"start's_distance_from_the_void_Å": 1.9, "at_the_start": {"neighbours": {"N": {"count": 3, "shortest_Å": 1.99, "mean_Å": 2.12}, "Si": {"count": 2, "shortest_Å": 2.48, "mean_Å": 2.6}, "Zr": {"count": 6, "shortest_Å": 2.81, "mean_Å": 3.16}}, "charge_e": 1.22, "volume_Å³": 12.5, "moment_μB": 0.0, "atoms_near": "N 1.56 0.94 0.80; N 0.48 -1.33 -1.60; N -1.82 0.04 -1.29; Si -1.28 -0.86 1.94; Si -0.73 -0.54 -2.57; Zr 2.60 -0.79 -0.70; Zr -0.05 2.39 1.61; Zr -1.56 -2.37 -0.52; Zr -2.75 1.28 0.30; N 2.42 -2.13 0.80; Zr 0.86 -2.75 2.12"}, "host_atoms_displaced_over_1_Å_at_the_start": {"Zr": 1}, "rise_in_the_cell's_pressure_on_insertion_GPa": 0.64, "estimated_change_at_a_relaxed_volume_eV": {"solution_energy": -0.02, "barrier": -0.01}, "at_the_top": {"neighbours": {"N": {"count": 4, "shortest_Å": 2.04, "mean_Å": 2.28}, "Si": {"count": 1, "shortest_Å": 2.79, "mean_Å": 2.79}, "Zr": {"count": 7, "shortest_Å": 2.69, "mean_Å": 3.09}}, "charge_e": 1.19, "volume_Å³": 12.7, "moment_μB": 0.4, "cell's_moment_μB": 0.6, "moment's_size_in_each_method_μB": {"r²SCAN": 0.4, "PBEsol": 0.0, "RPBE": 0.2}}, "moving_most_across_the_top": "the guest", "at_the_end": {"neighbours": {"N": {"count": 4, "shortest_Å": 2.02, "mean_Å": 2.13}, "Si": {"count": 1, "shortest_Å": 3.04, "mean_Å": 3.04}, "Zr": {"count": 7, "shortest_Å": 2.71, "mean_Å": 3.04}}, "charge_e": 1.32, "volume_Å³": 11.7, "moment_μB": 0.8, "cell's_moment_μB": 1.2, "moment's_size_in_each_method_μB": {"r²SCAN": 0.8, "PBEsol": 0.0, "RPBE": 0.3}}, "jump_Å": 2.16, "neighbours_left_behind": 5, "other_atoms_that_moved_over_1_Å": [], "band": [[0.0, 0.0], [0.2, 0.14], [0.8, 1.06], [1.4, 1.42], [1.8, 1.35], [2.0, 1.43], [2.2, 1.29]], "other_bands'_tops_eV": ["1.44", "1.45", "1.55 (unfinished)", "1.57 (unfinished)", "1.57 (unfinished)"], "moved_with_spin": false, "rise_in_the_cell's_pressure_from_start_to_top_GPa": 0.2}}, {"cell": 2, "barrier_eV": {"PBEsol": 0.79, "RPBE": 0.78}, "end_over_start_eV": {"RPBE": 0.72}, "log10_of_the_hop's_rate_per_s": {"100 °C": {"r²SCAN": 3.9, "PBEsol": 2.2, "RPBE": 2.3, "spread": 1.7}, "400 °C": {"r²SCAN": 8.2, "PBEsol": 7.2, "RPBE": 7.3, "spread": 1.0}}, "host_settled_by_eV": {"r²SCAN": 0.23}, "in_r²SCAN": {"start's_distance_from_the_void_Å": 1.8, "at_the_start": {"neighbours": {"N": {"count": 3, "shortest_Å": 1.93, "mean_Å": 2.0}, "Si": {"count": 2, "shortest_Å": 2.55, "mean_Å": 2.67}, "Zr": {"count": 5, "shortest_Å": 2.78, "mean_Å": 2.94}}, "charge_e": 1.55, "volume_Å³": 10.0, "moment_μB": 0.0}, "host_atoms_displaced_over_1_Å_at_the_start": {}, "rise_in_the_cell's_pressure_on_insertion_GPa": 1.25, "estimated_change_at_a_relaxed_volume_eV": {"solution_energy": -0.01, "barrier": 0.02}, "at_the_top": {"neighbours": {"N": {"count": 4, "shortest_Å": 2.07, "mean_Å": 2.25}, "Si": {"count": 2, "shortest_Å": 2.8, "mean_Å": 2.95}, "Zr": {"count": 8, "shortest_Å": 2.61, "mean_Å": 3.27}}, "charge_e": 1.52, "volume_Å³": 10.6, "moment_μB": 0.3, "cell's_moment_μB": 0.1, "moment's_size_in_each_method_μB": {"r²SCAN": 0.3, "PBEsol": 0.0, "RPBE": 0.0}}, "moving_most_across_the_top": "the guest", "at_the_end": {"neighbours": {"N": {"count": 4, "shortest_Å": 2.02, "mean_Å": 2.13}, "Si": {"count": 1, "shortest_Å": 2.98, "mean_Å": 2.98}, "Zr": {"count": 6, "shortest_Å": 2.54, "mean_Å": 3.03}}, "charge_e": 1.6, "volume_Å³": 10.1, "moment_μB": 0.0, "cell's_moment_μB": 0.2}, "jump_Å": 2.46, "neighbours_left_behind": 6, "other_atoms_that_moved_over_1_Å": [], "band": [[0.0, 0.0], [0.3, 0.32], [0.9, 0.29], [1.2, 0.0], [1.2, 0.09], [1.3, 0.02], [1.6, 0.16], [1.8, 0.44], [2.2, 0.68], [2.5, 0.61]], "other_bands'_tops_eV": ["1.02", "1.26", "1.03 (unfinished)", "1.26 (unfinished)"], "moved_with_spin": false, "rise_in_the_cell's_pressure_from_start_to_top_GPa": -0.52}}, {"cell": 2, "solution_energy_eV": {"r²SCAN": -1.02, "PBEsol": -1.51, "RPBE": -1.0}, "barrier_eV": {"PBEsol": 1.35, "RPBE": 1.1}, "top_over_the_element_eV": {"r²SCAN": 0.11, "PBEsol": -0.16, "RPBE": 0.1}, "end_over_start_eV": {"r²SCAN": 0.55, "RPBE": 0.55}, "log10_of_the_hop's_rate_per_s": {"100 °C": {"r²SCAN": -2.5, "PBEsol": -5.3, "RPBE": -2.0, "spread": 3.3}, "400 °C": {"r²SCAN": 4.6, "PBEsol": 3.0, "RPBE": 4.9, "spread": 1.9}}, "in_r²SCAN": {"start's_distance_from_the_void_Å": 1.8, "at_the_start": {"neighbours": {"N": {"count": 4, "shortest_Å": 1.88, "mean_Å": 2.09}, "Si": {"count": 1, "shortest_Å": 2.7, "mean_Å": 2.7}, "Zr": {"count": 5, "shortest_Å": 2.94, "mean_Å": 3.07}}, "charge_e": 1.75, "volume_Å³": 9.8, "moment_μB": 0.0, "atoms_near": "N -0.58 -0.68 -1.65; N -1.59 0.86 0.87; N 0.93 1.65 -0.70; N -0.83 -2.21 0.74; Si 0.90 -0.66 2.46; Zr 0.11 -2.69 -1.18; Zr -2.73 -0.54 -1.15; Zr 0.11 1.90 2.36; Zr -1.48 2.63 -0.65; Zr -2.14 -1.19 2.16; Si 1.98 1.46 -2.26; Si 1.49 3.19 0.00; N 2.07 -2.94 -0.19"}, "host_atoms_displaced_over_1_Å_at_the_start": {"Si": 1}, "rise_in_the_cell's_pressure_on_insertion_GPa": 0.43, "estimated_change_at_a_relaxed_volume_eV": {"solution_energy": -0.01, "barrier": -0.02}, "at_the_top": {"neighbours": {"N": {"count": 3, "shortest_Å": 1.84, "mean_Å": 2.03}, "Si": {"count": 2, "shortest_Å": 2.75, "mean_Å": 2.95}, "Zr": {"count": 5, "shortest_Å": 2.83, "mean_Å": 3.28}}, "charge_e": 1.76, "volume_Å³": 10.3, "moment_μB": 0.0, "atoms_near": "N -1.65 -0.25 -0.79; N 0.50 1.87 0.04; N 0.62 -2.16 0.52; Si 1.01 1.87 -1.75; Zr -1.32 -2.47 -0.40; N 0.14 -1.62 -2.35; N 2.86 -0.42 0.07; Zr 2.05 -2.00 -1.32; Si -0.38 -0.39 3.10; Zr 2.10 -1.35 1.97; Zr 2.97 1.56 1.16; N -2.27 -2.27 1.56; Si 0.43 3.48 0.74"}, "moving_most_across_the_top": "the guest", "at_the_end": {"neighbours": {"N": {"count": 3, "shortest_Å": 1.86, "mean_Å": 2.01}, "Si": {"count": 2, "shortest_Å": 2.48, "mean_Å": 2.54}, "Zr": {"count": 6, "shortest_Å": 3.0, "mean_Å": 3.34}}, "charge_e": 1.61, "volume_Å³": 10.9, "moment_μB": 0.0}, "jump_Å": 2.13, "neighbours_left_behind": 5, "other_atoms_that_moved_over_1_Å": ["N 1.1"], "band": [[0.0, 0.0], [0.1, 0.35], [0.5, 0.83], [1.0, 0.99], [1.5, 1.2], [1.8, 0.92], [1.9, 0.73], [2.0, 0.68], [2.1, 0.58]], "other_bands'_tops_eV": ["1.20", "1.76", "1.76 (unfinished)", "2.07 (unfinished)", "2.62 (unfinished)"], "moved_with_spin": false, "rise_in_the_cell's_pressure_from_start_to_top_GPa": 0.46}}, {"cell": 3, "doubts": ["Some of these results are doubtful; see the notes after them."], "barrier_eV": {"PBEsol": 1.07, "RPBE": 0.81}, "end_over_start_eV": {"PBEsol": 0.18, "RPBE": 0.29}, "log10_of_the_hop's_rate_per_s": {"100 °C": {"r²SCAN": 2.2, "PBEsol": -1.5, "RPBE": 2.0, "spread": 3.7}, "400 °C": {"r²SCAN": 7.2, "PBEsol": 5.2, "RPBE": 7.1, "spread": 2.0}}, "host_settled_in_another_run_by_eV": {"r²SCAN": 0.33}, "in_r²SCAN": {"start's_distance_from_the_void_Å": 1.4, "at_the_start": {"neighbours": {"N": {"count": 4, "shortest_Å": 1.97, "mean_Å": 2.17}, "Si": {"count": 3, "shortest_Å": 2.52, "mean_Å": 2.68}, "Zr": {"count": 5, "shortest_Å": 3.1, "mean_Å": 3.33}}, "charge_e": 1.67, "volume_Å³": 10.2, "moment_μB": 0.0, "atoms_near": "N 1.44 -0.69 -1.16; N 0.77 -0.42 1.87; N -1.42 -0.76 -1.34; Si 0.85 2.36 -0.21; N -1.83 -0.45 1.68; Si 2.68 0.36 -0.44; Si -0.55 -1.46 2.29; Zr 0.07 -1.32 -2.81; Zr -1.08 1.58 2.53; Zr -2.55 -1.98 -0.18; N -0.91 -2.96 1.50; Zr 2.26 0.97 2.43"}, "host_atoms_displaced_over_1_Å_at_the_start": {"Zr": 3}, "rise_in_the_cell's_pressure_on_insertion_GPa": -0.32, "estimated_change_at_a_relaxed_volume_eV": {"solution_energy": -0.01, "barrier": 0.01}, "at_the_top": {"neighbours": {"N": {"count": 4, "shortest_Å": 1.96, "mean_Å": 2.28}, "Si": {"count": 2, "shortest_Å": 2.53, "mean_Å": 2.8}, "Zr": {"count": 6, "shortest_Å": 3.01, "mean_Å": 3.27}}, "charge_e": 1.62, "volume_Å³": 11.0, "moment_μB": 0.7, "cell's_moment_μB": 1.0, "moment's_size_in_each_method_μB": {"r²SCAN": 0.7, "PBEsol": 0.3, "RPBE": 0.5}, "atoms_near": "N -0.76 -1.03 -1.48; N -0.47 -0.48 1.85; N -1.93 1.37 0.77; Si 1.75 1.81 0.23; N 2.30 -0.78 -1.20; Zr -0.02 1.60 2.56; Zr -0.84 2.92 -0.36; Si 0.63 -1.65 2.51; Zr -2.03 -2.39 -0.62; Zr 1.00 -1.44 -2.75; N -2.02 1.78 -1.94; Zr -2.89 -0.14 1.99; Si 3.51 0.06 -0.24; N 0.26 -3.11 1.65; Zr -1.80 0.07 -3.11"}, "moving_most_across_the_top": "the guest", "at_the_end": {"neighbours": {"N": {"count": 5, "shortest_Å": 2.0, "mean_Å": 2.05}, "Zr": {"count": 6, "shortest_Å": 2.76, "mean_Å": 2.95}}, "charge_e": 1.77, "volume_Å³": 8.9, "moment_μB": 0.2, "cell's_moment_μB": 0.3}, "jump_Å": 2.45, "neighbours_left_behind": 7, "other_atoms_that_moved_over_1_Å": [], "band": [[0.0, 0.0], [0.2, 0.19], [0.4, 0.24], [1.0], [1.8, 0.24], [2.3, 0.33], [2.5, 0.35]], "band's_warnings": ["neb_end_point"], "other_bands'_tops_eV": ["0.93", "1.17", "1.81 (unfinished)", "1.84 (unfinished)", "2.02 (unfinished)", "2.83 (unfinished)"], "moved_with_spin": false, "rise_in_the_cell's_pressure_from_start_to_top_GPa": 0.5}, "notes_on_the_results": {"doubts": ["The single points' electronic states put r²SCAN's barrier about 0.1 eV lower than those in which the atoms were moved."]}}, {"cell": 3, "solution_energy_eV": {"r²SCAN": -0.19, "PBEsol": -1.09, "RPBE": -0.17}, "barrier_eV": {"r²SCAN": 1.13, "PBEsol": 1.55, "RPBE": 1.18}, "top_over_the_element_eV": {"r²SCAN": 0.94, "PBEsol": 0.46, "RPBE": 1.0}, "end_over_start_eV": {"r²SCAN": 1.03, "PBEsol": 1.48, "RPBE": 1.12}, "log10_of_the_hop's_rate_per_s": {"100 °C": {"r²SCAN": -2.4, "PBEsol": -8.1, "RPBE": -3.0, "spread": 5.7}, "400 °C": {"r²SCAN": 4.7, "PBEsol": 1.5, "RPBE": 4.3, "spread": 3.2}}, "host_settled_in_another_run_by_eV": {"r²SCAN": 0.12}, "in_r²SCAN": {"start's_distance_from_the_void_Å": 3.5, "at_the_start": {"neighbours": {"N": {"count": 4, "shortest_Å": 2.03, "mean_Å": 2.17}, "Si": {"count": 1, "shortest_Å": 2.55, "mean_Å": 2.55}, "Zr": {"count": 7, "shortest_Å": 2.61, "mean_Å": 3.08}}, "charge_e": 1.47, "volume_Å³": 10.3, "moment_μB": 0.2, "cell's_moment_μB": 0.6}, "host_atoms_displaced_over_1_Å_at_the_start": {"N": 1}, "rise_in_the_cell's_pressure_on_insertion_GPa": -0.31, "estimated_change_at_a_relaxed_volume_eV": {"solution_energy": 0.0, "barrier": -0.02}, "at_the_top": {"neighbours": {"N": {"count": 2, "shortest_Å": 1.83, "mean_Å": 1.93}, "Si": {"count": 1, "shortest_Å": 2.71, "mean_Å": 2.71}, "Zr": {"count": 8, "shortest_Å": 2.87, "mean_Å": 3.17}}, "charge_e": 1.09, "volume_Å³": 13.0, "moment_μB": 0.2, "cell's_moment_μB": 0.2}, "moving_most_across_the_top": "the guest", "at_the_end": {"neighbours": {"N": {"count": 3, "shortest_Å": 2.01, "mean_Å": 2.12}, "Si": {"count": 1, "shortest_Å": 2.39, "mean_Å": 2.39}, "Zr": {"count": 7, "shortest_Å": 2.63, "mean_Å": 3.17}}, "charge_e": 1.35, "volume_Å³": 11.4, "moment_μB": 0.0}, "jump_Å": 2.74, "neighbours_left_behind": 7, "other_atoms_that_moved_over_1_Å": [], "band": [[0.0, 0.0], [0.1, 0.38], [0.7, 0.88], [1.1, 0.82], [1.4, 0.71], [1.6, 0.74], [2.2, 1.18], [2.6, 0.91], [2.5, 1.0], [2.5, 1.12], [2.7, 0.98]], "band's_warnings": ["neb_end_point"], "other_bands'_tops_eV": ["1.42 (unfinished)", "1.42 (unfinished)", "2.00 (unfinished)", "2.03 (unfinished)", "2.06 (unfinished)"], "moved_with_spin": false, "rise_in_the_cell's_pressure_from_start_to_top_GPa": 0.71}}], "run_times": ["a search for paths on the learned potential PET-MAD-S 1.6 (113 atoms): 3,672 s on 16 vCPUs (AMD EPYC).", "r²SCAN relaxations and elastic bands in our DFT code, for a guest in a void, 17 runs (113 atoms): 36 to 169 s each on one H100.", "searches for saddles and their ends with a learned potential, and not DFT, 7 runs (113 atoms): 64 to 168 s each on one shared H100.", "searches for lower electronic states, and single points in r²SCAN, PBEsol and RPBE, in our DFT code, 9 runs (112 to 113 atoms): 26 to 115 s each on one H100.", "a search for paths on the learned potential PET-MAD-S 1.6, 4 runs (113 atoms): 2,157 to 2,936 s each on 4 vCPUs (AMD EPYC).", "r²SCAN relaxation of an element's crystal in our DFT code (2 atoms): 12 s on 8 vCPUs (AMD EPYC).", "PBEsol relaxation of an element's crystal in our DFT code (2 atoms): 8 s on 8 vCPUs (AMD EPYC).", "RPBE relaxation of an element's crystal in our DFT code (2 atoms): 8 s on 8 vCPUs (AMD EPYC).", "searches for lower electronic states, and single points in r²SCAN, PBEsol and RPBE, in our DFT code, 3 runs (112 atoms): 25 to 44 s each on one H200."]}